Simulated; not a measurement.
{"formula": "NiTa2Te2O10", "space_group": "P-1", "property": "altermagnetism and spin splitting", "method": {"name": "r²SCAN+U (U = 2.4 eV on Ni)", "program": "dft", "known_error": "Its classing of a given order agreed with a second analysis for all 137 antiferromagnets in our tests, so it is as sure as the calculated order and structure."}, "notes": ["The values leave out spin–orbit coupling.", "The remaining notes are on the crystal's structure and ground state.", "In our tests on oxides of divalent Mn or Ni, the gap in r²SCAN with a U was mostly too narrow, by up to 1.8 eV.", "r²SCAN+U can choose the wrong magnetic order, or give one to a crystal that really has none."], "structure": {"cell": {"a": 4.971, "b": 6.533, "c": 6.574, "alpha": 83.94, "beta": 71.57, "gamma": 68.77}, "sites": [["Ni", "1a", 0, 0, 0], ["Ta", "2i", 0.3518, 0.3853, 0.871], ["Te", "2i", 0.2727, 0.2024, 0.4042], ["O", "2i", 0.0161, 0.3009, 0.0343], ["O", "2i", 0.2766, 0.4017, 0.5978], ["O", "2i", 0.3068, 0.9679, 0.6686], ["O", "2i", 0.3261, 0.8723, 0.1617], ["O", "2i", 0.3993, 0.4135, 0.1776]], "relaxed_in": "r²SCAN+U (U = 2.4 eV on Ni)", "starting_structure": "a calculated one from the Open Quantum Materials Database"}, "values": {"is_altermagnet": false, "largest_spin_moment_within_a_sphere_μB": 1.72}, "ground_state": {"method": "r²SCAN+U", "program": "dft", "energy_above_hull_meV_per_atom": 24, "magnetic_order": "antiferromagnetic"}, "notes_on_the_results": {"notes": ["In the calculated order, spins are parallel out to 4.97 Å, and opposed in all of the Ni–Ni pairs at 6.53 Å and in all at 6.57 Å. The real crystal's pattern can be another.", "It isn't an altermagnet, since a translation takes one spin's atoms to the other's, which makes the two spins' bands the same at every k-point. None of the orders that were searched is one."]}}